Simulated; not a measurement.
{"formula": "SrRhSb", "space_group": "P2_1/c", "property": "electric field gradients and quadrupole couplings", "method": {"name": "r²SCAN+rVV10", "program": "dft", "known_error": "In our tests on 74 crystals, 83 quadrupole couplings of various elements lay typically 10% from the measured ones, and within 25% four times in five, though small ones can be far off."}, "notes": ["The gradients are for atoms at rest. Vzz is the tensor's principal value of largest size. A coupling is the size of eQVzz/h, for the isotope's tabulated quadrupole moment Q (Stone, IAEA, INDC(NDS)-0833, 2021).", "Spin–orbit coupling is left out, which can move the gradients at and beside Sb. In our tests it moved some heavy elements' by next to nothing, and Bi's in Bi₂Se₃ by over half."], "caution": "Some of these results are doubtful; see the notes after them.", "values": {"sites": {"Sr": {"Vzz_1e21_V_per_m2": -3.68, "asymmetry": 0.73, "isotope": "87Sr", "quadrupole_coupling_size_MHz": 27.2, "highest_NQR_line_MHz": 4.33}, "Rh": {"Vzz_1e21_V_per_m2": -6.42, "asymmetry": 0.88}, "Sb": {"Vzz_1e21_V_per_m2": -17.3, "asymmetry": 1.0, "isotope": "121Sb", "quadrupole_coupling_size_MHz": 227, "highest_NQR_line_MHz": 60.1}}}, "structure": {"cell": {"a": 6.576, "b": 6.659, "c": 8.26, "beta": 121.79}, "sites": [["Sr", "4e", 0.2089, 0.1382, 0.4084], ["Rh", "4e", 0.3748, 0.5975, 0.3194], ["Sb", "4e", 0.2593, 0.6336, 0.569]], "relaxed_in": "r²SCAN+rVV10", "starting_structure": "a calculated one from the Alexandria database"}, "ground_state": {"method": "r²SCAN+rVV10", "program": "dft", "energy_above_hull_meV_per_atom": 4, "magnetic_order": "none"}, "notes_on_the_results": {"notes": ["By Löwdin's projections, Sb's p orbital along the axis of Vzz holds 1.22 electrons, and the two across it 1.14 each on average. These counts move charge from anions to cations, so they compare only between sites with like neighbours, and to about 0.03 electron. In our tests an imbalance of under 0.2 electron followed the gradient poorly.", "At Sr and Rh, a coarser mesh of k-points may change the gradient by up to a quarter, or by 0.04 × 10²¹ V/m² where it is small.", "Where the asymmetry is near 1, Vzz's sign and axis say little."]}, "run_times": {"this_property": ["r²SCAN+rVV10 single point with electric field gradients, 2 runs (12 atoms): 19 s (300 k-points) and 27 s (630 k-points) on 16 vCPUs (AMD EPYC).", "r²SCAN+rVV10 single point (12 atoms, 300 k-points): 24 s on 16 vCPUs (AMD EPYC).", "Together these used 19 vCPU-minutes."]}}